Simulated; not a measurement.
{"formula": "ScI3", "space_group": "R-3", "property": "relaxed structure and formation energy", "method": {"name": "r²SCAN+rVV10", "program": "our DFT code", "known_error": "On layered crystals in our tests, it missed measured formation enthalpies by 0.08 eV per atom and volumes by 1.9% on average. Its competing phases and elements may have used any of our builds. Put on one zero, their energies agreed within 0.13 meV per atom in nine of ten, but about one magnetic run in fifty ended in another state."}, "notes": ["A learned potential took the relaxation's first steps, and DFT finished it. No distortion of lower symmetry was looked for, except any that an order of spins or orbitals brings, so the crystal may be unstable against one.", "The values with spin–orbit coupling rest on a further run, with no atom moved. All the others leave it out. In our tests on six compounds, our DFT code and VASP differed by 0.01 eV per atom on average in the coupling's effect on the formation energy.", "The hull is built from a list of measured and predicted phases of these elements, in the same method. Most of those were relaxed by a learned potential and then loosely by DFT, which in a few left the potential's cell as it was.", "In our tests the cohesive energies of 22 transition metals missed by 0.4 eV per atom on average, and a compound carries its elements' errors in proportion.", "The formation energy is relative to hcp Sc (ferromagnetic in r²SCAN+rVV10, unlike the real metal; the moments lower that metal by about 40 meV per Sc atom) and solid I₂.", "The gap of a halide in r²SCAN+rVV10 is typically 25 to 35% too narrow, by our tests.", "With spin–orbit coupling a gap in r²SCAN+rVV10 is usually too narrow, so it needn't be nearer the real one than the gap without."], "structure": {"cell": {"a": 7.173, "c": 20.402}, "sites": [["Sc", "6c", 0, 0, 0.1664], ["I", "18f", 0.0007, 0.3459, 0.4182]], "relaxed_in": "r²SCAN+rVV10", "before_relaxation": {"source": "a calculated one from the Materials Cloud three-dimensional crystals database, as copied in the data set Massive Atomic Diversity", "space_group": "R-3", "cell": {"a": 7.12, "c": 20.409}, "sites": [["Sc", "6c", 0, 0, 0.1665], ["I", "18f", 0.0005, 0.3479, 0.4185]]}}, "values": {"formation_energy_eV_per_atom": -1.437, "energy_above_hull_meV_per_atom": 0, "cohesive_energy_eV_per_atom": 3.58, "band_gap_eV": 2.32, "gap_is_direct": false, "least_direct_gap_eV": 2.55, "density_g_per_cm3": 4.66, "volume_Å3_per_atom": 37.88, "magnetic_order": "none", "formation_energy_with_spin_orbit_eV_per_atom": -1.419, "band_gap_with_spin_orbit_eV": 1.97, "least_direct_gap_with_spin_orbit_eV": 2.25, "dimensions_of_bonding": 2, "is_polar": false, "nearest_neighbours_Å": {"Sc–I": 2.88}, "neighbours": {"Sc": "6 I at 2.88 Å [ScI₆ octahedron]", "I": "2 Sc at 2.88 Å (92° apart)"}, "lowest_mixture_of_other_formulas": [{"formula": "ScI4", "space_group": "P-1", "share_of_atoms": 0.598, "formation_energy_eV_per_atom": -1.093, "structure_is_from": "Alexandria"}, {"formula": "Sc12I25", "space_group": "P-1", "share_of_atoms": 0.402, "formation_energy_eV_per_atom": -1.326, "structure_is_from": "the Materials Project"}], "energy_above_that_mixture_meV_per_atom": -250}, "measured": ["Measured: cohesive energy 3.23 eV per atom (heats of formation).", "Measured: density 4.65 g/cm³.", "Measured: formation enthalpy -552 kJ/mol (FeCl3 type, 298 K).", "Measured: formation enthalpy -552 kJ/mol, or -1.43 eV/atom (FeCl3 type, 298 K)."], "notes_on_the_results": {"notes": ["Through its 6 I, Sc shares edges with 3 Sc.", "The strongest bonds, judged by their lengths, form layers, and the shortest contact between those is I–I at 4.18 Å.", "Learned potentials relaxed some other structures of this formula and put them higher, and DFT didn't calculate them. The nearest is in space group P6_3/mmc, and is estimated to lie about 135 meV per atom higher.", "The relaxed crystal is itself among the listed phases, one built by analogy with a form of YI₃.", "No moments survive from a start with parallel spins.", "The band gap is indirect, from Γ to the zone-boundary point k = (0.5, 0, 0.5). The least direct gap lies at the zone-boundary point k = (0.5, 0, 0.5). Here k is in the reciprocal axes of the conventional cell."]}, "run_times": {"relaxation_and_ground_state": ["Our DFT code, r²SCAN+rVV10 single point, 2 runs (8 atoms): 8 s (25 k-points) and 14 s (50 k-points, spin-polarised) on 4 vCPUs (AMD EPYC).", "Our DFT code, r²SCAN+rVV10 relaxation, 2 runs (8 atoms): 7 s (162 k-points, 2 steps) and 11 s (50 k-points, 7 steps) on 16 vCPUs (AMD EPYC).", "Our DFT code, r²SCAN+rVV10 single point with band energies, 3 runs (8 atoms, 50 k-points): from 10 s (bands at 41 k-points) to 13 s (bands at 19 k-points) on 4 vCPUs (AMD EPYC), summing to 35 s.", "Our DFT code, r²SCAN+rVV10+SOC single point with band energies, 2 runs (8 atoms, 25 k-points): 8 s (bands at 10 k-points) and 11 s (with a search for the band edges over many further k-points) on 16 vCPUs (AMD EPYC).", "Together these used 14 vCPU-minutes."]}}